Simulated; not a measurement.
{"formula": "LiCr2SbO6", "space_group": "R3", "property": "effective masses", "method": {"name": "r²SCAN+U without spin–orbit coupling or phonons, as the bare bands' conductivity masses, averaged over each edge's carriers at 300 K", "program": "The DFT code and BoltzTraP2 26.3.1"}, "notes": ["A carrier's mass is the harmonic mean over directions.", "The distance to the next band is the least at one k-point, among the states within 0.1 eV of the edge.", "A density-of-states mass is that of one band with both spins which would hold as many carriers.", "The moments are held in their order, which a real crystal may have lost at 300 K. Another order, even of nearly the same energy, can halve or double a heavy mass.", "These masses can depend strongly on the U, and with the same U two codes differed by a quarter in one of our tests. Real carriers in such a crystal may hop as small polarons, which are left out.", "Coordinates of k are in the reciprocal axes of the conventional cell.", "The remaining notes are on the crystal's structure and ground state.", "In our tests on oxides, the gap in r²SCAN with a U missed measured ones by 0.5 eV on average, and was about as often too wide as too narrow.", "r²SCAN+U can choose the wrong magnetic order, or give one to a crystal that really has none."], "caution": "Some of these results are doubtful; see the notes after them.", "values": {"electron_mass_mₑ": 1.8, "electron_masses_by_direction_mₑ": {"in the ab plane": 1.6, "along c": 2.5}, "electron_density_of_states_mass_mₑ": 2.8, "effective_density_of_conduction_states_at_300_K_per_cm3": 1.2e+20, "conduction_bottom_at": "zone-boundary point k = (0, 0.5, 1)", "distance_to_the_next_conduction_band_of_its_spin_eV": 0.41, "distance_to_the_conduction_bottom_of_the_other_spin_eV": 0.4, "hole_mass_mₑ": 7.4, "hole_masses_by_direction_mₑ": {"in the ab plane": 11, "along c": 4.5}, "hole_density_of_states_mass_mₑ": 13, "effective_density_of_valence_states_at_300_K_per_cm3": 1.2e+21, "valence_top_at": "zone-boundary point k = (0, 0.5, 1)", "distance_to_the_next_valence_band_of_its_spin_eV": 0.03, "distance_to_the_valence_top_of_the_other_spin_eV": 1.4}, "structure": {"cell": {"a": 5.08, "c": 13.8}, "sites": [["Li", "3a", 0, 0, 0], ["Cr", "3a", 0, 0, 0.2139], ["Cr", "3a", 0, 0, 0.716], ["Sb", "3a", 0, 0, 0.517], ["O", "9b", 0.0225, 0.3512, 0.788], ["O", "9b", 0.0504, 0.6892, 0.2827]], "relaxed_in": "r²SCAN+U (U = 1 eV on Cr)", "starting_structure": "a calculated one from the Alexandria database"}, "ground_state": {"method": "r²SCAN+U", "program": "dft", "energy_above_hull_meV_per_atom": 66, "magnetic_order": "ferromagnetic"}, "notes_on_the_results": {"on_the_method": {"known_error": "We have no test on magnets or on bands as narrow as its holes', whose masses depend strongly on the functional and the U, and whose real carriers often hop as small polarons."}}, "run_times": {"this_property": ["r²SCAN+U single point with band energies, 6 runs (10 atoms, 8×8×8 k-mesh, spin-polarised): from 12 s (bands at 1 k-point) to 38 s (bands at 320 k-points) on 16 vCPUs, summing to 2.6 min.", "BoltzTraP2, band interpolation and Boltzmann transport (10 atoms, 7 bands, 618 irreducible k-points): 14 s on 4 vCPUs (AMD EPYC).", "Together these used 43 vCPU-minutes."]}}